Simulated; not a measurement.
{"series": "Ions by the loss of OMe from GeHₙ(OMe)2, in the gas", "what_changes": "the number of H ligands, n", "about": "These values are gathered from the members' own records, and the series may have further members that aren't given here. A pair of members is compared in the methods that have both. The methods disagree on it if two put it in opposite orders, each by more than any stated margin, and it's otherwise too close to tell if one is within that margin. Signs are counted likewise. A percentage is null where the mean size is within the margin. Agreement between methods doesn't show that they're right.", "quantities": [{"quantity": "the threshold at 0 K of dissociative attachment, with the electron on what is lost, in eV", "methods_and_checks": ["A threshold is the least energy that an electron has to bring for the parts at rest, with no barrier or resonance calculated, and a negative one means that the step gives out energy. Single points in PySCF, in a triple-zeta basis with diffuse functions (quadruple zeta for CCSD(T)), on ωB97X-D3(BJ) structures, with a shared spin–orbit shift and, unless the value is vertical, zero-point energy. A member may never have been made. Each ion has the lowest form that any start reached. Other isomers weren't searched for, and may lie lower. Thresholds of attachment aren't checked against measurements."], "members": [{"member": "e⁻ + Ge(OMe)2 → Ge(OMe) + OCH3⁻", "ωB97M-V": 2.45, "PBE0-D3(BJ)": 2.39, "r²SCAN-D4": 2.39, "B2GP-PLYP-D3(BJ)": 2.5, "CCSD(T)": 2.5}, {"member": "e⁻ + GeH(OMe)2 → GeH(OMe) + OCH3⁻", "ωB97M-V": 0.57, "PBE0-D3(BJ)": 0.7, "r²SCAN-D4": 0.77, "B2GP-PLYP-D3(BJ)": 0.7, "CCSD(T)": 0.64}, {"member": "e⁻ + GeH2(OMe)2 → GeH2(OMe) + OCH3⁻", "ωB97M-V": 2.35, "PBE0-D3(BJ)": 2.28, "r²SCAN-D4": 2.21, "B2GP-PLYP-D3(BJ)": 2.43, "CCSD(T)": 2.47}], "agreement": {"margin": 0.05, "all methods": {"on_each_member's_sign": {"agree": 3, "disagree": 0}, "on_each_pair's_order": {"agree": 2, "disagree": 0, "too_close_to_tell": 1}}, "PBE0-D3(BJ) against ωB97M-V": {"on_each_member's_sign": {"agree": 3, "disagree": 0}, "on_each_pair's_order": {"agree": 3, "disagree": 0}, "mean_difference": 0.0, "mean_absolute_difference_as_percent_of_the_mean_size": 4.8, "mean_absolute_difference_in_changes_between_members_as_percent_of_their_mean_size": 10.6}, "r²SCAN-D4 against ωB97M-V": {"on_each_member's_sign": {"agree": 3, "disagree": 0}, "on_each_pair's_order": {"agree": 3, "disagree": 0}, "mean_difference": 0.0, "mean_absolute_difference_as_percent_of_the_mean_size": 7.4, "mean_absolute_difference_in_changes_between_members_as_percent_of_their_mean_size": 18.1}, "B2GP-PLYP-D3(BJ) against ωB97M-V": {"on_each_member's_sign": {"agree": 3, "disagree": 0}, "on_each_pair's_order": {"agree": 3, "disagree": 0}, "mean_difference": 0.0867, "mean_absolute_difference_as_percent_of_the_mean_size": 4.8, "mean_absolute_difference_in_changes_between_members_as_percent_of_their_mean_size": 4.3}, "CCSD(T) against ωB97M-V": {"on_each_member's_sign": {"agree": 3, "disagree": 0}, "on_each_pair's_order": {"agree": 2, "disagree": 0, "too_close_to_tell": 1}, "mean_difference": 0.08, "mean_absolute_difference_as_percent_of_the_mean_size": 4.5, "mean_absolute_difference_in_changes_between_members_as_percent_of_their_mean_size": 3.7}}}, {"quantity": "the threshold at 0 K of dissociative ionisation, in eV", "methods_and_checks": ["A threshold is the least energy that an electron has to bring for the parts at rest, with no barrier or resonance calculated, and a negative one means that the step gives out energy. Single points in PySCF, in a triple-zeta basis with diffuse functions (quadruple zeta for CCSD(T)), on ωB97X-D3(BJ) structures, with a shared spin–orbit shift and, unless the value is vertical, zero-point energy. A member may never have been made. Each ion has the lowest form that any start reached. Other isomers weren't searched for, and may lie lower. The check that follows covers only the members that are marked as within it. On 16 measured thresholds of dissociative ionisation (of halomethanes, three hydrides and three carbonyls), ωB97M-V is off by a mean of 0.25 eV (2.1%), which passes the limit of 3% that was set beforehand, as do its trends."], "members": [{"member": "e⁻ + Ge(OMe)2 → Ge(OMe)⁺ + OCH3 + 2 e⁻", "ωB97M-V": 10.32, "PBE0-D3(BJ)": 10.3, "r²SCAN-D4": 10.34, "B2GP-PLYP-D3(BJ)": 10.41, "CCSD(T)": 10.5}, {"member": "e⁻ + GeH(OMe)2 → GeH(OMe)⁺ + OCH3 + 2 e⁻", "ωB97M-V": 10.8, "PBE0-D3(BJ)": 10.74, "r²SCAN-D4": 10.76, "B2GP-PLYP-D3(BJ)": 10.88, "CCSD(T)": 11.0}, {"member": "e⁻ + GeH2(OMe)2 → GeH2(OMe)⁺ + OCH3 + 2 e⁻", "ωB97M-V": 11.07, "PBE0-D3(BJ)": 10.97, "r²SCAN-D4": 10.99, "B2GP-PLYP-D3(BJ)": 11.13, "CCSD(T)": 11.25}], "agreement": {"margin": 0.05, "all methods": {"on_each_member's_sign": {"agree": 3, "disagree": 0}, "on_each_pair's_order": {"agree": 3, "disagree": 0}}, "PBE0-D3(BJ) against ωB97M-V": {"on_each_member's_sign": {"agree": 3, "disagree": 0}, "on_each_pair's_order": {"agree": 3, "disagree": 0}, "mean_difference": -0.06, "mean_absolute_difference_as_percent_of_the_mean_size": 0.6, "mean_absolute_difference_in_changes_between_members_as_percent_of_their_mean_size": 10.7}, "r²SCAN-D4 against ωB97M-V": {"on_each_member's_sign": {"agree": 3, "disagree": 0}, "on_each_pair's_order": {"agree": 3, "disagree": 0}, "mean_difference": -0.0333, "mean_absolute_difference_as_percent_of_the_mean_size": 0.4, "mean_absolute_difference_in_changes_between_members_as_percent_of_their_mean_size": 13.3}, "B2GP-PLYP-D3(BJ) against ωB97M-V": {"on_each_member's_sign": {"agree": 3, "disagree": 0}, "on_each_pair's_order": {"agree": 3, "disagree": 0}, "mean_difference": 0.0767, "mean_absolute_difference_as_percent_of_the_mean_size": 0.7, "mean_absolute_difference_in_changes_between_members_as_percent_of_their_mean_size": 4.0}, "CCSD(T) against ωB97M-V": {"on_each_member's_sign": {"agree": 3, "disagree": 0}, "on_each_pair's_order": {"agree": 3, "disagree": 0}, "mean_difference": 0.187, "mean_absolute_difference_as_percent_of_the_mean_size": 1.7, "mean_absolute_difference_in_changes_between_members_as_percent_of_their_mean_size": 2.7}}}, {"quantity": "the threshold at 0 K of dissociative attachment, with the electron on what remains, in eV", "methods_and_checks": ["A threshold is the least energy that an electron has to bring for the parts at rest, with no barrier or resonance calculated, and a negative one means that the step gives out energy. Single points in PySCF, in a triple-zeta basis with diffuse functions (quadruple zeta for CCSD(T)), on ωB97X-D3(BJ) structures, with a shared spin–orbit shift and, unless the value is vertical, zero-point energy. A member may never have been made. Each ion has the lowest form that any start reached. Other isomers weren't searched for, and may lie lower. Thresholds of attachment aren't checked against measurements."], "members": [{"member": "e⁻ + Ge(OMe)2 → Ge(OMe)⁻ + OCH3", "ωB97M-V": 3.3, "PBE0-D3(BJ)": 3.01, "r²SCAN-D4": 2.96, "B2GP-PLYP-D3(BJ)": 3.39, "CCSD(T)": 3.35}, {"member": "e⁻ + GeH(OMe)2 → GeH(OMe)⁻ + OCH3", "ωB97M-V": 1.46, "PBE0-D3(BJ)": 1.38, "r²SCAN-D4": 1.38, "B2GP-PLYP-D3(BJ)": 1.63, "CCSD(T)": 1.58}, {"member": "e⁻ + GeH2(OMe)2 → GeH2(OMe)⁻ + OCH3", "ωB97M-V": 1.96, "PBE0-D3(BJ)": 1.89, "r²SCAN-D4": 1.84, "B2GP-PLYP-D3(BJ)": 2.19, "CCSD(T)": 2.18}], "agreement": {"margin": 0.05, "all methods": {"on_each_member's_sign": {"agree": 3, "disagree": 0}, "on_each_pair's_order": {"agree": 3, "disagree": 0}}, "PBE0-D3(BJ) against ωB97M-V": {"on_each_member's_sign": {"agree": 3, "disagree": 0}, "on_each_pair's_order": {"agree": 3, "disagree": 0}, "mean_difference": -0.147, "mean_absolute_difference_as_percent_of_the_mean_size": 6.5, "mean_absolute_difference_in_changes_between_members_as_percent_of_their_mean_size": 12.0}, "r²SCAN-D4 against ωB97M-V": {"on_each_member's_sign": {"agree": 3, "disagree": 0}, "on_each_pair's_order": {"agree": 3, "disagree": 0}, "mean_difference": -0.18, "mean_absolute_difference_as_percent_of_the_mean_size": 8.0, "mean_absolute_difference_in_changes_between_members_as_percent_of_their_mean_size": 14.1}, "B2GP-PLYP-D3(BJ) against ωB97M-V": {"on_each_member's_sign": {"agree": 3, "disagree": 0}, "on_each_pair's_order": {"agree": 3, "disagree": 0}, "mean_difference": 0.163, "mean_absolute_difference_as_percent_of_the_mean_size": 7.3, "mean_absolute_difference_in_changes_between_members_as_percent_of_their_mean_size": 7.6}, "CCSD(T) against ωB97M-V": {"on_each_member's_sign": {"agree": 3, "disagree": 0}, "on_each_pair's_order": {"agree": 3, "disagree": 0}, "mean_difference": 0.13, "mean_absolute_difference_as_percent_of_the_mean_size": 5.8, "mean_absolute_difference_in_changes_between_members_as_percent_of_their_mean_size": 9.2}}}]}